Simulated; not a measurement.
{"material": "amorphous As₄₉Se₅₁", "family": "infrared chalcogenide glasses", "design": {"base": "Se", "second": "As", "second_percent": 49, "third": null, "third_percent": 0, "fourth": null, "fourth_percent": 0}, "nominal_atomic_percent": {"As": 49.0, "Se": 51.0}, "method": "One cell of this glass, which learned potentials quenched from the melt and DFT then relaxed. One cell's values scatter about the glass's. The melts were cooled under a load, which was chosen to bring six trial glasses near their measured densities. So fast a quench leaves more disorder than a real glass has, and the composition may really crystallise or unmix. VASP then calculated the cells in r²SCAN+rVV10 at one k-point, without spin. A cell counts as relaxed if no force is over 0.15 eV/Å. A learned potential proposes how the ions follow a strain or a field, and directions in which it slides are pinned. That can leave one cell's modulus a fifth too high. The moduli are Voigt's averages, an upper bound. Neighbours are counted within 0.4 Å of the sum of their covalent radii but not across four-membered rings, and their means are over the atoms. The mean bond length averages each kind of bond's median. The formation energy is from the elements' crystals and molecules, whose runs had their own cutoff and k-meshes, with no correction. The electrons' responses are plain r²SCAN's. The spectrum is of independent electrons on a finer mesh, with the empty bands raised by HSE06's shift. Tauc's line is fitted where α is 100,000 to 400,000 per cm. The index is at 1550 nm, from that spectrum alone. The index leaves out the defects' absorption, below the Tauc gap or under 0.25 eV in r²SCAN. A nearly gapless cell's index can be a fifth from the others'.", "check_against_measurements": {"summary": "Against measurements on chalcogenide films and glasses, this method's mean error, and its root-mean-square error in a change, were: density 3% low and 4% (32 cases, and 1 with no value); Young's modulus 14% low and 20% (32 cases); index 7% high and 11% (18 cases); dielectric constant κ 4% high and 24% (8 cases, and 2 with no value); Tauc gap 22% low and 29% (27 cases). Over amorphous materials of all sorts, they were 1% high and 2% for 50 bond lengths, and 1% high and 13% for 53 coordination numbers. Between like materials the Tauc gap did no better than predicting no change. There were too few cases to judge dielectric constant κ. No formation energy or thermal conductivity was compared.", "properties": {"density": {"bar": "met", "least_change_taken_as_resolved": "10%"}, "Young's modulus": {"bar": "missed, with an error in a change of 20%, against a bar of 13% and 44% for predicting no change", "least_change_taken_as_resolved": "22%"}, "refractive index": {"bar": "missed, with an error in a change of 11%, against a bar of 3.5% and 22% for predicting no change", "least_change_taken_as_resolved": "13%"}, "mean bond length": {"bar": "missed, with an error in a change of 2.7% among films, against a bar of 2% and 22% for predicting no change", "least_change_taken_as_resolved": "4%"}, "mean coordination number": {"bar": "missed, with an error in a change of 13% (15% among films), against a bar of 10% and 69% for predicting no change", "least_change_taken_as_resolved": "17%"}}, "failed": {"Tauc gap, between like materials": "an error in a change of 29%, against a bar of 9% and 24% for predicting no change"}}, "atoms_in_the_cell": {"As": 48, "Se": 50}, "density_g_per_cm3": 4.509, "youngs_modulus_gpa": 16.805, "mean_coordination": 2.49, "mean_bond_length_angstrom": 2.438, "formation_energy_ev_per_atom": -0.02, "static_dielectric_constant": 11.784, "refractive_index": 3.009, "tauc_gap_ev": 1.443, "bulk_modulus_gpa": 14.454, "shear_modulus_gpa": 6.433, "electronic_dielectric_constant": 8.405, "hse06_gap_between_levels_at_gamma_ev": 1.034, "failures": [], "structure_from_the_learned_potential": {"cubic_cell_side_angstrom": 14.048, "positions_angstrom": {"As": [[0.847, 2.787, 5.939], [4.149, 9.402, 12.628], [3.37, 8.729, 3.628], [12.53, 10.732, 6.053], [11.045, 12.508, 0.887], [9.343, 11.733, 11.769], [13.506, 4.924, 1.199], [0.877, 8.04, 12.59], [11.949, 7.565, 5.214], [5.404, 2.586, 7.038], [1.977, 7.529, 0.766], [5.089, 0.878, 10.498], [9.015, 1.321, 10.923], [4.872, 10.441, 7.998], [13.701, 13.148, 3.522], [1.916, 9.143, 7.158], [6.484, 10.927, 9.816], [6.21, 10.68, 4.451], [12.371, 3.307, 3.691], [7.805, 0.092, 7.946], [6.987, 7.793, 12.086], [2.052, 9.799, 1.754], [4.096, 5.838, 5.747], [0.675, 4.366, 12.164], [6.135, 2.593, 1.323], [5.897, 5.949, 10.789], [6.721, 9.543, 6.611], [9.085, 6.373, 12.086], [13.98, 5.823, 8.185], [2.234, 0.847, 8.438], [11.551, 13.847, 4.673], [11.514, 11.212, 10.668], [8.572, 12.905, 5.954], [4.265, 13.77, 1.957], [10.306, 5.244, 6.886], [6.269, 5.642, 2.809], [8.139, 8.091, 1.157], [13.241, 0.28, 10.307], [12.285, 8.848, 12.949], [2.162, 13.717, 12.655], [12.581, 11.256, 2.364], [9.515, 1.409, 1.23], [9.94, 10.563, 13.862], [7.239, 3.366, 13.19], [11.559, 3.314, 9.232], [8.706, 8.266, 3.603], [10.527, 6.55, 3.417], [12.669, 5.344, 6.09]], "Se": [[13.83, 2.449, 9.355], [12.121, 5.621, 9.78], [2.141, 0.384, 0.889], [8.089, 5.049, 10.34], [7.788, 10.463, 0.855], [11.976, 1.954, 5.671], [10.216, 13.884, 12.411], [11.899, 1.699, 1.889], [10.229, 7.648, 6.897], [9.175, 13.269, 2.152], [0.976, 13.034, 9.353], [9.569, 4.76, 4.643], [1.976, 9.956, 11.713], [10.738, 2.952, 11.468], [8.768, 4.988, 0.02], [5.846, 7.411, 1.227], [5.436, 3.016, 9.434], [11.869, 12.882, 6.862], [2.597, 4.358, 6.869], [7.795, 8.902, 10.108], [8.057, 2.432, 2.815], [4.268, 1.476, 3.424], [13.938, 0.51, 12.615], [5.246, 4.614, 12.709], [6.139, 4.817, 6.605], [4.074, 10.577, 0.705], [4.322, 13.721, 8.508], [6.855, 7.184, 4.602], [3.818, 10.851, 4.67], [7.754, 2.075, 6.625], [1.559, 4.151, 0.372], [0.499, 11.498, 5.03], [3.893, 8.243, 8.293], [11.394, 8.774, 10.745], [5.941, 0.491, 0.257], [12.958, 11.153, 12.628], [0.007, 8.249, 8.319], [0.761, 2.888, 3.541], [1.833, 6.294, 11.247], [12.683, 5.411, 13.012], [5.244, 11.369, 11.809], [3.057, 1.658, 11.534], [6.323, 12.972, 5.111], [14.003, 7.186, 1.965], [11.048, 10.653, 4.109], [8.699, 10.76, 7.117], [1.935, 0.66, 6.044], [4.004, 5.111, 3.406], [9.978, 0.316, 8.951], [1.599, 7.909, 5.097]]}}, "structure_relaxed_by_dft": {"cubic_cell_side_angstrom": 14.058, "positions_angstrom": {"As": [[0.876, 2.684, 5.975], [4.226, 9.444, 12.675], [3.355, 8.766, 3.672], [12.442, 10.629, 5.907], [11.058, 12.505, 0.816], [9.256, 11.715, 11.771], [13.63, 4.92, 1.266], [0.937, 8.121, 12.58], [11.915, 7.513, 5.257], [5.281, 2.57, 7.054], [2.006, 7.56, 0.742], [5.106, 1.022, 10.585], [9.037, 1.316, 10.839], [4.802, 10.421, 8.073], [13.698, 13.139, 3.463], [1.918, 9.164, 7.194], [6.515, 10.921, 9.812], [6.144, 10.723, 4.495], [12.362, 3.244, 3.749], [7.821, 0.069, 7.916], [7.117, 7.855, 12.132], [2.064, 9.835, 1.764], [4.051, 5.887, 5.741], [0.748, 4.442, 12.169], [6.153, 2.653, 1.283], [5.966, 6.031, 10.843], [6.659, 9.529, 6.65], [9.177, 6.374, 12.126], [13.995, 5.905, 8.235], [2.276, 0.785, 8.459], [11.547, 13.863, 4.605], [11.394, 11.187, 10.582], [8.571, 12.879, 5.931], [4.319, 13.817, 1.994], [10.322, 5.215, 7.01], [6.182, 5.618, 2.798], [8.146, 8.092, 1.202], [13.275, 0.328, 10.308], [12.368, 8.842, 12.855], [2.186, 13.75, 12.701], [12.607, 11.231, 2.283], [9.54, 1.403, 1.226], [9.918, 10.54, 13.863], [7.289, 3.377, 13.131], [11.652, 3.33, 9.272], [8.7, 8.214, 3.666], [10.506, 6.441, 3.479], [12.67, 5.321, 6.156]], "Se": [[13.938, 2.483, 9.388], [12.198, 5.62, 9.897], [2.154, 0.37, 0.935], [8.142, 5.078, 10.367], [7.804, 10.481, 0.915], [12.036, 1.868, 5.741], [10.2, 13.862, 12.345], [11.922, 1.647, 1.942], [10.219, 7.617, 6.97], [9.211, 13.271, 2.145], [0.94, 13.016, 9.345], [9.519, 4.695, 4.779], [2.047, 10.034, 11.75], [10.755, 2.935, 11.476], [8.761, 5.02, 0.061], [5.843, 7.453, 1.265], [5.365, 3.128, 9.42], [11.795, 12.754, 6.764], [2.504, 4.437, 6.832], [7.811, 8.879, 10.045], [8.067, 2.41, 2.8], [4.334, 1.573, 3.39], [13.959, 0.476, 12.647], [5.272, 4.606, 12.695], [6.075, 4.767, 6.501], [4.112, 10.639, 0.734], [4.401, 13.748, 8.646], [6.84, 7.15, 4.621], [3.738, 10.922, 4.685], [7.61, 2.022, 6.571], [1.671, 4.233, 0.368], [0.43, 11.417, 4.925], [3.848, 8.203, 8.334], [11.318, 8.74, 10.731], [5.941, 0.542, 0.223], [12.926, 11.168, 12.492], [14.02, 8.341, 8.335], [0.743, 2.818, 3.58], [1.873, 6.391, 11.217], [12.777, 5.388, 13.083], [5.378, 11.384, 11.861], [3.017, 1.698, 11.556], [6.293, 13.015, 5.154], [0.012, 7.217, 2.004], [10.98, 10.616, 3.934], [8.69, 10.717, 7.066], [2.101, 0.619, 6.042], [3.877, 5.216, 3.37], [10.02, 0.428, 8.84], [1.568, 7.921, 5.129]]}}, "run_times": ["melt and quench on a learned NEP in LAMMPS, and an anneal on PET-MAD-S 1.6, 6 runs (98 to 102 atoms): 690 to 1,155 s each on 4 vCPUs (AMD EPYC).", "r²SCAN+rVV10 relaxation in VASP, 6 runs (98 to 102 atoms): 439 to 1,670 s each on 16 vCPUs (AMD EPYC, Intel Xeon).", "r²SCAN response to a field in VASP, 4 runs (98 to 102 atoms): 1,328 to 3,467 s each on 16 vCPUs (AMD EPYC).", "r²SCAN+rVV10 force constants in VASP, 4 runs (98 to 102 atoms): 417 to 703 s each on 16 vCPUs (AMD EPYC, Intel Xeon).", "r²SCAN+rVV10 elastic constants in VASP, 6 runs (98 to 102 atoms): 652 to 1,310 s each on 16 vCPUs (AMD EPYC, Intel Xeon).", "HSE06 levels in VASP, 4 runs (98 to 102 atoms): 167 to 212 s each on 16 vCPUs (AMD EPYC, Intel Xeon).", "r²SCAN optical spectrum in VASP, 4 runs (98 to 102 atoms): 366 to 846 s each on 16 vCPUs (AMD EPYC, Intel Xeon)."]}